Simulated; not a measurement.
{"fragment": "cyclo[CCHCH(O)CHCHCH]", "formula": "C6H5O", "face": "W(110)", "about": "Part of a network of reactions for the thermal atomic layer deposition of W on itself. The slab was cut from the crystal at rev-vdW-DF2's lattice (a = 3.172 Å), and is 6.7 Å thick, with its lowest 50% of atoms held. In rev-vdW-DF2's tests of this slab with Cl, CO and an adatom, a finer k-mesh than the energies' moved an energy of adsorption by up to 0.04 eV (2.1%), a wider cell (where the site was the same) by 0.010 eV (0.5%), and more held layers by 0.02 eV (0.8%), where the percentages are of those energies' mean size.", "method": "Plane-wave PAW DFT. rev-vdW-DF2 made the structures and vibrations, from starts that learned potentials proposed, and r²SCAN+rVV10, optB88-vdW and RPBE are single points on those structures. optB88-vdW is close kin to rev-vdW-DF2, so their agreement shows little, and RPBE has no dispersion, so it binds large fragments too weakly. A star marks what is adsorbed. Each fragment is alone in its cell on a clean face, where a film that grows is crowded and rough. Energies are electronic, with no zero-point energy unless they say so. The slab is W64, with its lowest 32 atoms held, in a cell of 1.14 nm² by 22.5 Å, with a dipole correction. Its k-mesh is 3×3 for structures and 3×3 for energies, which are extrapolated from a Gaussian smearing of 0.2 eV. Each energy had a search for lower electronic states. rev-vdW-DF2's also tested for a magnet, and the other methods have spin only where it found one. Free molecules and solids were relaxed in rev-vdW-DF2 too, in cells and meshes of their own, and each method has one cutoff for them and the slab. Atoms count as bonded within 1.22 times the sum of their covalent radii plus 0.1 Å, and hollows of different stacking aren't told apart. Wavenumbers are with the slab held still, so by the reduced mass the stretch of a bond to one of its atoms is too low, by up to about half where that atom is much the lighter.", "search": "The learned potential PET-MAD relaxed 112 starts, which were made by docking it at random sites. It then tried 96 changes to the lowest. Another learned potential relaxed 144 more starts. DFT relaxed 2 of the proposed structures.", "known_errors": ["Against 9 binding energies of H, O and small molecules on Ru, Rh and Ir, derived from measurements, the mean absolute error was 0.33 eV (29% of the mean size) in rev-vdW-DF2, 0.49 (43%) in r²SCAN+rVV10, 0.33 (29%) in optB88-vdW and 0.29 (25%) in RPBE. In rev-vdW-DF2, all of them were too strong. RPBE's error is mostly that of NH₃ and two alkanes, which it binds too weakly or not at all. In rev-vdW-DF2, 7 differences between them of over 0.2 eV (0.61 on average) were 25% off, and 100% had the right sign. So rev-vdW-DF2 missed our pass mark (0.2 eV and 25%, with differences under 50% off and 85% right in sign). Trends between faces are barely tested. No measured case had a halogen, a precursor or a large ligand, or was on Mo or a compound.", "A random 75 early fragments were searched again, about three times as hard and from another seed. In rev-vdW-DF2 that found a state over 0.1 eV lower (3% of a mean formation energy) in 6 of them, by at most 0.8 eV. The larger ones among them had had about 50 to 65 starts on PET-MAD, where later ones have 112."], "first_starts_that_became_something_else_on_PET-MAD": {"cyclo[C(O)CHCCHCHCH]* + H*": 21, "cyclo[CCHCHCHCHCH]* + O*": 17, "CHCCHCHCHCHO*": 7, "CHCHCHCCHCHO*": 3, "others": 11}, "formation_energy_eV": {"reaction": "H2O(g) + 6 CH4(g) → cyclo[CCHCH(O)CHCHCH]* + 10.5 H2(g)", "rev-vdW-DF2": 4.01, "r²SCAN+rVV10": 4.53, "optB88-vdW": 4.16, "RPBE": 6.64, "range": "2.63 eV, 54% of their mean size (0.52 eV without RPBE)", "signs": "agree"}, "in_rev-vdW-DF2": {"bonded": "O to 2 W; C to 1 W (×2); C to 3 W; C to 2 W (×2)", "bonds_to_the_slab_Å": {"O1–W(s)": [2.1, 2.12], "C4–W(s)": [2.18], "C6–W(s)": [2.18, 2.26, 2.46], "C7–W(s)": [2.21, 2.58], "C9–W(s)": [2.26], "C11–W(s)": [2.37, 2.62]}, "own_bonds_Å": {"O1–C2": 1.52, "C2–C4": 1.49, "C4–C6": 1.5, "C6–C7": 1.47, "C7–C9": 1.44, "C2–C11": 1.52, "C9–C11": 1.45}, "bader_charge_e": -2.02, "bader_charges_e": {"O1": -1.05, "C2": 0.37, "C4": -0.23, "C6": -0.59, "C7": -0.26, "C9": -0.16, "C11": -0.27}, "work_function_eV": {"clean": 5.02, "with_it": 4.36}, "d_band_centre_of_the_bonded_atoms_when_clean_eV": 0.0, "largest_move_of_a_slab_atom_Å": 0.18, "wavenumbers_cm-1": "152 176 219 305 342 364 410 443 477 500 533 574 629 671 782 786 793 828 849 907 948 970 1026 1086 1111 1204 1219 1238 1270 1322 1338 2717 2932 2976 3024 3057", "structure_Å": "O1 0.00 0.00 1.66; C2 0.48 -1.16 2.52; H3 0.27 -0.83 3.55; C4 -0.19 -2.45 2.15; H5 -0.99 -2.79 2.81; C6 0.70 -3.50 1.56; C7 2.12 -3.62 1.93; H8 2.57 -4.61 2.21; C9 2.76 -2.40 2.37; H10 3.75 -2.40 2.81; C11 1.97 -1.19 2.21; H12 2.50 -0.29 2.54; W(s) -1.41 0.20 0.09; W(s) 1.38 0.24 0.10; W(s) -0.57 -2.46 0.00; W(s) 0.38 -5.01 0.02; W(s) 2.33 -2.32 0.15; W(s) 3.20 -4.96 0.03"}, "run_times": ["a search for a fragment's poses with the learned potential PET-MAD (76 atoms): 417 s on 16 vCPUs (AMD EPYC).", "relaxations with a learned potential, and not DFT (76 atoms): 20 s on one shared H100.", "rev-vdW-DF2 relaxation of a slab, 3 runs (64 to 76 atoms): 78 to 221 s each on 16 vCPUs (AMD EPYC, Intel Xeon).", "rev-vdW-DF2 single point on a slab, with a search for lower electronic states, 3 runs (64 to 76 atoms): 35 to 337 s each on 16 vCPUs (AMD EPYC).", "r²SCAN+rVV10 single point on a slab, with a search for lower electronic states, 2 runs (64 to 76 atoms): 196 to 452 s each on 16 vCPUs (Intel Xeon).", "optB88-vdW single point on a slab, with a search for lower electronic states, 2 runs (64 to 76 atoms): 75 to 140 s each on 16 vCPUs (AMD EPYC, Intel Xeon).", "RPBE single point on a slab, with a search for lower electronic states, 2 runs (64 to 76 atoms): 36 to 86 s each on 16 vCPUs (AMD EPYC, Intel Xeon).", "rev-vdW-DF2 force constants of an adsorbate by finite differences in the DFT code, 2 runs (76 atoms): 861 to 1,103 s each on 16 vCPUs (AMD EPYC)."]}